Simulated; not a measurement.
{"formula": "KTmGeCl6", "space_group": "P312", "property": "band gap", "method": {"name": "HSE06, without phonons or spin–orbit coupling", "program": "our DFT code"}, "notes": ["HSE06's band edges were sought on its k-mesh, at points where the ground state's bands lie at or near their edges, and where its own levels pointed to a narrower gap. So a place that symmetry doesn't fix is usually taken from those bands, and is only rough.", "Real 4f levels can lie within the gap, and absorb light below it.", "Coordinates of k are in the reciprocal axes of the conventional cell.", "The remaining notes are on the crystal's structure and ground state.", "Tm is calculated as trivalent, with its 4f electrons held in the core, so their moment and levels are left out. Its PAW file is pslibrary's, regenerated with an added f projector that was set by agreement with VASP.", "Tm's empty 4f level may really lie below the conduction band, and narrow the gap."], "structure": {"cell": {"a": 6.844, "c": 6.51}, "sites": [["K", "1a", 0, 0, 0], ["Tm", "1d", "1/3", "2/3", 0.5], ["Ge", "1f", "2/3", "1/3", 0.5], ["Cl", "6l", 0.0072, 0.3725, 0.2723]], "relaxed_in": "r²SCAN+rVV10", "starting_structure": "a calculated one from the Alexandria database"}, "values": {"band_gap_eV": 5.05, "gap_type": "direct", "valence_top_at": "near k = (0.67, −0.33, 0.23)", "conduction_bottom_at": "near k = (0.67, −0.33, 0.23)", "least_direct_gap_eV": 5.05}, "ground_state": {"method": "r²SCAN+rVV10", "program": "our DFT code", "energy_above_hull_meV_per_atom": 32, "band_gap_eV": 4.37, "magnetic_order_without_4f_moments": "none"}, "notes_on_the_results": {"on_the_method": {"known_error": "In our tests on ten ionic halides to which it gave 4 to 6 eV, HSE06 was 1.1 to 2.6 eV narrower than the measured band gap."}}, "run_times": {"this_property": ["Our DFT code, HSE06 single point with band energies (9 atoms, 3×3×3 k-mesh, bands at 5 k-points): 2.1 min on 16 vCPUs (Intel Xeon)."]}}